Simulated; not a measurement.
{"material": "amorphous Si₀.₉Ca₀.₁O₁.₉ on Si", "family": "amorphous insulators on silicon, germanium and other cubic channels", "design": {"channel": "Si", "host": "Si", "guest": "Ca", "share": 0.1, "nitrogen": 0}, "what": "one periodic stack of amorphous Si₀.₉Ca₀.₁O₁.₉ and Si(001), with two interfaces", "formula": "Ca4O98Si127", "method": "A stack is periodic, with two abrupt interfaces on Si(001), and has no native oxide, interlayer, hydrogen or fixed charge. The insulator has just enough extra anions to take the electrons of the faces' cut bonds. The insulator was melted and quenched between the faces by the learned potential PET-MAD, with every mass set to 25 u, under restraints that keep the channel whole, its back bonds free of anions, the anions apart and the film unpolarised. Then r²SCAN relaxed it for up to about eight steps at one k-point, with the channel's inner planes held, and lined up the two sides by the potentials at their atoms. The insulator's edges are medians over 6 cells of the glass alone, which PET-MAD quenched and r²SCAN relaxed. They are from PBE0 with 1/ε∞ of exact exchange, in one snapshot of PET-MAD's zero-point and 300 K vibrations. The channel's edges are HSE06's at r²SCAN's lattice, with the valence edge raised as spin–orbit coupling raises r²SCAN's. The code is our DFT code, but for the channel's lattice and spin–orbit shift and the glass's ε∞, which are VASP's.", "check_against_measurements": {"summary": "This method failed its check, against internal photoemission from one group on 12 channels and photoemission from seven groups on silicon. Between channels, a change in the insulator's conduction edge over the channel's valence edge was 0.68 eV off (root mean square), where 0.5 was allowed and predicting no change gives 0.70. A change of insulator was 0.69 eV off for electrons, against 0.64, and 0.87 for holes, against 0.92. Without silica, both were about twice as far off as predicting no change. Against internal photoemission, the conduction edges of insulators other than silica lay 0.5 eV too low on silicon, on average, and 0.5 eV too high on germanium. Barriers for holes were 0.7 eV too high on average, and Al₂O₃'s and HfO₂'s on silicon 0.9 to 2.3 eV too high. Nine of the alloy channels weren't compared, SiGe among them. The channel's gap, which the barrier for electrons subtracts, is unchecked, as are the density, the permittivity and the bonds.", "properties": {}}, "caveats": ["The potential feels no long-range field, and it sets where the ions near the interface end up, and so the interface's dipole. Melting eight pairs again in r²SCAN moved their mean barriers by up to 0.7 eV, and the standard errors leave that out.", "A stack has a gap if r²SCAN gives it over 0.3 eV at its one k-point. The others are averaged in, and the mean is unsound if they are the majority.", "By our own rule, a cell is partly crystallised if its cations' strongest Bragg peak is over half a perfect crystal's. Glassy ones have 0.15 to 0.4 of it, and some lie between.", "The hybrid's gaps of these glasses can miss those of real films by about 2 eV either way. Silica's is 9.9 eV against a measured 8.9 (Afanas'ev and Stesmans, 2000)."], "against_photoemission": "This very pair wasn't compared. In the check's SiO₂ on Si, the insulator's conduction edge over the channel's valence edge is 0.11 eV below the median of 3 series of measurements (whose values span 0.2 eV), and the barrier for holes is 1.13 eV above the median of 5 series of measurements (whose values span 0.5 eV). This design may miss by another amount.", "this_stack": {"electron_barrier_ev": 3.239, "hole_barrier_ev": 4.305, "r2scan_gap_at_one_k_point_ev": 1.19}, "mean_of_all_stacks": {"electron_barrier_ev": 2.688, "hole_barrier_ev": 4.856, "percent_with_a_gap": 70.0}, "partly_crystallised": false, "strongest_bragg_peak_of_the_cations": 0.176, "mean_atom_of_the_channel_faces": {"bonds_to_insulator_anions": 2.062, "bonds_to_insulator_cations": 0.0, "bonds_along_the_face": 0.0, "share_with_under_four_bonds": 0.0}, "largest_force_left_ev_angstrom": 0.057, "quench_ps": 13.8, "structure_from_learned_potential": {"lattice_angstrom": [[10.88, 0.0, 0.0], [0.0, 10.88, 0.0], [0.0, 0.0, 31.698]], "sites_fractional": [["Si", 0.98, 0.9678, 0.427], ["Si", 0.2854, 0.2686, 0.4341], ["Si", 0.0093, 0.5009, 0.4303], ["Si", 0.2139, 0.7127, 0.4372], ["Si", 0.5348, 0.0177, 0.4292], ["Si", 0.7323, 0.2329, 0.4247], ["Si", 0.4858, 0.4793, 0.4238], ["Si", 0.7742, 0.7636, 0.4299], ["Si", 0.1285, 0.3637, 0.3901], ["Si", 0.3773, 0.118, 0.3899], ["Si", 0.126, 0.8614, 0.3884], ["Si", 0.3679, 0.6267, 0.3895], ["Si", 0.6249, 0.3714, 0.3821], ["Si", 0.8779, 0.1193, 0.3862], ["Si", 0.6304, 0.8695, 0.3868], ["Si", 0.8749, 0.6172, 0.3872], ["Si", 0.0021, 0.2474, 0.3445], ["Si", 0.2488, 0.9958, 0.3462], ["Si", 0.9989, 0.7448, 0.3436], ["Si", 0.2468, 0.4978, 0.3451], ["Si", 0.4952, 0.2438, 0.3428], ["Si", 0.7498, 0.9983, 0.3429], ["Si", 0.4964, 0.7489, 0.3453], ["Si", 0.7498, 0.5002, 0.3426], ["Si", 0.125, 0.125, 0.3003], ["Si", 0.375, 0.375, 0.3003], ["Si", 0.125, 0.625, 0.3003], ["Si", 0.375, 0.875, 0.3003], ["Si", 0.625, 0.125, 0.3003], ["Si", 0.875, 0.375, 0.3003], ["Si", 0.625, 0.625, 0.3003], ["Si", 0.875, 0.875, 0.3003], ["Si", 0.0, 0.0, 0.2574], ["Si", 0.25, 0.25, 0.2574], ["Si", 0.0, 0.5, 0.2574], ["Si", 0.25, 0.75, 0.2574], ["Si", 0.5, 0.0, 0.2574], ["Si", 0.75, 0.25, 0.2574], ["Si", 0.5, 0.5, 0.2574], ["Si", 0.75, 0.75, 0.2574], ["Si", 0.125, 0.375, 0.2145], ["Si", 0.375, 0.125, 0.2145], ["Si", 0.125, 0.875, 0.2145], ["Si", 0.375, 0.625, 0.2145], ["Si", 0.625, 0.375, 0.2145], ["Si", 0.875, 0.125, 0.2145], ["Si", 0.625, 0.875, 0.2145], ["Si", 0.875, 0.625, 0.2145], ["Si", 0.0, 0.25, 0.1716], ["Si", 0.25, 0.0, 0.1716], ["Si", 0.0, 0.75, 0.1716], ["Si", 0.25, 0.5, 0.1716], ["Si", 0.5, 0.25, 0.1716], ["Si", 0.75, 0.0, 0.1716], ["Si", 0.5, 0.75, 0.1716], ["Si", 0.75, 0.5, 0.1716], ["Si", 0.125, 0.125, 0.1287], ["Si", 0.375, 0.375, 0.1287], ["Si", 0.125, 0.625, 0.1287], ["Si", 0.375, 0.875, 0.1287], ["Si", 0.625, 0.125, 0.1287], ["Si", 0.875, 0.375, 0.1287], ["Si", 0.625, 0.625, 0.1287], ["Si", 0.875, 0.875, 0.1287], ["Si", 0.9991, 0.0008, 0.0853], ["Si", 0.2542, 0.2471, 0.0843], ["Si", 0.0044, 0.5012, 0.0878], ["Si", 0.2471, 0.7535, 0.0862], ["Si", 0.4988, 0.0004, 0.0833], ["Si", 0.7519, 0.2435, 0.0854], ["Si", 0.4939, 0.5058, 0.0858], ["Si", 0.7455, 0.7508, 0.0873], ["Si", 0.1319, 0.3813, 0.0444], ["Si", 0.3783, 0.1298, 0.0369], ["Si", 0.1253, 0.8816, 0.0422], ["Si", 0.3735, 0.6372, 0.0427], ["Si", 0.6234, 0.3771, 0.0469], ["Si", 0.8743, 0.114, 0.0399], ["Si", 0.6104, 0.8531, 0.0424], ["Si", 0.8805, 0.6339, 0.048], ["Si", 0.9858, 0.2717, 0.0065], ["Si", 0.2707, 0.9742, 0.9975], ["Si", 0.0147, 0.7391, 0.0021], ["Si", 0.2242, 0.5365, 0.0005], ["Si", 0.4876, 0.2912, 0.9982], ["Si", 0.7344, 0.9804, 0.0039], ["Si", 0.4794, 0.7649, 0.9849], ["Si", 0.7794, 0.4808, 0.0127], ["Si", 0.8136, 0.4812, 0.9249], ["O", 0.7465, 0.7176, 0.8291], ["O", 0.4049, 0.4079, 0.9804], ["O", 0.1665, 0.0903, 0.5378], ["O", 0.7362, 0.4881, 0.6113], ["Si", 0.206, 0.6916, 0.5351], ["O", 0.1561, 0.2402, 0.8123], ["O", 0.7826, 0.5864, 0.8911], ["Si", 0.9871, 0.7491, 0.5936], ["O", 0.965, 0.4589, 0.9204], ["Si", 0.6576, 0.6345, 0.7126], ["O", 0.4825, 0.0571, 0.9163], ["Si", 0.4112, 0.512, 0.9428], ["O", 0.5427, 0.4418, 0.8162], ["O", 0.9369, 0.0106, 0.5378], ["O", 0.9334, 0.2314, 0.892], ["O", 0.0985, 0.2737, 0.68], ["O", 0.8871, 0.9196, 0.8898], ["O", 0.5981, 0.335, 0.5746], ["O", 0.6039, 0.1264, 0.5368], ["Si", 0.6182, 0.6231, 0.4981], ["Si", 0.0301, 0.3195, 0.9159], ["Ca", 0.4992, 0.481, 0.6374], ["Si", 0.5936, 0.1266, 0.9391], ["O", 0.5284, 0.7281, 0.6013], ["O", 0.1949, 0.5457, 0.5406], ["O", 0.9857, 0.0334, 0.9627], ["O", 0.554, 0.5322, 0.4651], ["O", 0.6776, 0.5399, 0.5344], ["O", 0.585, 0.5206, 0.7363], ["O", 0.489, 0.6279, 0.9596], ["O", 0.3375, 0.8861, 0.8928], ["O", 0.6968, 0.0451, 0.6752], ["O", 0.1324, 0.0209, 0.6794], ["O", 0.017, 0.6533, 0.7645], ["Si", 0.8276, 0.9383, 0.5603], ["O", 0.228, 0.0211, 0.951], ["O", 0.18, 0.7097, 0.8269], ["Si", 0.2309, 0.248, 0.8558], ["O", 0.6281, 0.0705, 0.9845], ["O", 0.3896, 0.1969, 0.5549], ["O", 0.105, 0.7786, 0.7017], ["O", 0.4578, 0.3117, 0.7535], ["O", 0.0588, 0.8444, 0.6245], ["O", 0.4082, 0.3401, 0.6727], ["O", 0.9888, 0.2244, 0.5034], ["Si", 0.9918, 0.9464, 0.8529], ["O", 0.3561, 0.8528, 0.9876], ["O", 0.501, 0.9172, 0.6552], ["O", 0.5158, 0.7116, 0.5183], ["O", 0.0566, 0.0217, 0.4669], ["Si", 0.1411, 0.1509, 0.7057], ["O", 0.9107, 0.9286, 0.6808], ["O", 0.2451, 0.1131, 0.8754], ["O", 0.515, 0.967, 0.4772], ["O", 0.1094, 0.6066, 0.4416], ["O", 0.5735, 0.8913, 0.8632], ["Si", 0.7979, 0.3306, 0.8014], ["O", 0.7473, 0.242, 0.8389], ["O", 0.8757, 0.8685, 0.4436], ["O", 0.4516, 0.4829, 0.8949], ["O", 0.9881, 0.0757, 0.8286], ["Si", 0.5782, 0.986, 0.5231], ["O", 0.3747, 0.4685, 0.587], ["O", 0.9383, 0.6327, 0.6211], ["O", 0.5369, 0.1372, 0.6185], ["O", 0.1024, 0.623, 0.9885], ["O", 0.8737, 0.3708, 0.9975], ["Si", 0.4062, 0.2459, 0.71], ["Si", 0.7129, 0.4276, 0.5648], ["Ca", 0.5961, 0.819, 0.7951], ["O", 0.1891, 0.3207, 0.5566], ["Ca", 0.7116, 0.786, 0.8987], ["O", 0.7183, 0.8191, 0.6459], ["O", 0.715, 0.1237, 0.9096], ["O", 0.5457, 0.2605, 0.9516], ["Si", 0.1198, 0.647, 0.7261], ["O", 0.3864, 0.3778, 0.4397], ["O", 0.1023, 0.5234, 0.6988], ["Si", 0.8456, 0.5343, 0.6434], ["Si", 0.0374, 0.0863, 0.5124], ["O", 0.984, 0.7825, 0.9515], ["O", 0.777, 0.2924, 0.469], ["O", 0.4182, 0.7384, 0.8015], ["O", 0.0573, 0.1213, 0.7475], ["O", 0.954, 0.4497, 0.4751], ["O", 0.7732, 0.5776, 0.6853], ["O", 0.6308, 0.13, 0.4374], ["O", 0.9709, 0.6284, 0.8466], ["Si", 0.4822, 0.914, 0.9009], ["Si", 0.5671, 0.4024, 0.7664], ["O", 0.2372, 0.7417, 0.4871], ["O", 0.8075, 0.0071, 0.6053], ["Si", 0.5529, 0.0586, 0.6619], ["Si", 0.5287, 0.2014, 0.5726], ["Si", 0.4217, 0.4404, 0.8459], ["O", 0.9302, 0.4175, 0.6545], ["O", 0.3163, 0.5252, 0.8253], ["Si", 0.4577, 0.7764, 0.5596], ["O", 0.2627, 0.5421, 0.9465], ["O", 0.0609, 0.2669, 0.9615], ["Si", 0.3019, 0.6568, 0.7995], ["Si", 0.2318, 0.9886, 0.9016], ["O", 0.1112, 0.9193, 0.8827], ["O", 0.7125, 0.9242, 0.5283], ["Si", 0.8906, 0.3333, 0.4988], ["O", 0.8629, 0.7996, 0.5719], ["O", 0.7546, 0.5439, 0.966], ["O", 0.3141, 0.7495, 0.564], ["O", 0.7439, 0.3581, 0.9122], ["Si", 0.8208, 0.6001, 0.841], ["O", 0.6975, 0.3284, 0.7648], ["O", 0.6882, 0.7492, 0.7397], ["O", 0.2758, 0.182, 0.7229], ["O", 0.9842, 0.8481, 0.8152], ["O", 0.4826, 0.9227, 0.5557], ["Si", 0.0548, 0.8936, 0.6728], ["Si", 0.789, 0.95, 0.6526], ["O", 0.5397, 0.8348, 0.9408], ["Si", 0.7855, 0.2353, 0.8873], ["O", 0.366, 0.3033, 0.8503], ["Si", 0.0774, 0.4145, 0.6636], ["Si", 0.0335, 0.1768, 0.7935], ["O", 0.1518, 0.4543, 0.6219], ["Si", 0.0393, 0.7116, 0.8102], ["O", 0.2494, 0.6369, 0.7515], ["O", 0.9303, 0.2815, 0.7878], ["O", 0.7207, 0.7027, 0.4731], ["O", 0.8343, 0.3643, 0.545], ["Si", 0.922, 0.9232, 0.942], ["Si", 0.2564, 0.2099, 0.5333], ["Ca", 0.1065, 0.639, 0.907], ["O", 0.8128, 0.4702, 0.818], ["O", 0.1528, 0.3374, 0.8883], ["O", 0.4901, 0.1233, 0.7013], ["O", 0.7846, 0.8985, 0.9626], ["O", 0.5513, 0.6705, 0.6762], ["O", 0.0757, 0.7379, 0.5531], ["Si", 0.5726, 0.7894, 0.6455], ["O", 0.2621, 0.226, 0.4821], ["Si", 0.2346, 0.4487, 0.5783]]}, "structure_after_r2scan": {"lattice_angstrom": [[10.88, 0.0, 0.0], [0.0, 10.88, 0.0], [0.0, 0.0, 31.698]], "sites_fractional": [["Si", 0.98, 0.9719, 0.4259], ["Si", 0.2853, 0.2729, 0.4319], ["Si", 0.0101, 0.5074, 0.4289], ["Si", 0.2137, 0.7179, 0.4342], ["Si", 0.5335, 0.0234, 0.4275], ["Si", 0.7318, 0.236, 0.4236], ["Si", 0.4844, 0.4833, 0.4232], ["Si", 0.7743, 0.7698, 0.4288], ["Si", 0.1275, 0.3669, 0.3898], ["Si", 0.3765, 0.1217, 0.3888], ["Si", 0.1252, 0.8657, 0.3873], ["Si", 0.3681, 0.6298, 0.3886], ["Si", 0.6244, 0.3755, 0.3821], ["Si", 0.8776, 0.1226, 0.3858], ["Si", 0.6294, 0.8733, 0.3864], ["Si", 0.8738, 0.6215, 0.3868], ["Si", 0.0026, 0.2491, 0.344], ["Si", 0.2494, 0.9975, 0.3451], ["Si", 0.9991, 0.7462, 0.343], ["Si", 0.2474, 0.4988, 0.3446], ["Si", 0.4969, 0.2461, 0.3424], ["Si", 0.7505, 0.9999, 0.3425], ["Si", 0.4978, 0.7501, 0.3445], ["Si", 0.7507, 0.5017, 0.3422], ["Si", 0.125, 0.125, 0.3003], ["Si", 0.375, 0.375, 0.3003], ["Si", 0.125, 0.625, 0.3003], ["Si", 0.375, 0.875, 0.3003], ["Si", 0.625, 0.125, 0.3003], ["Si", 0.875, 0.375, 0.3003], ["Si", 0.625, 0.625, 0.3003], ["Si", 0.875, 0.875, 0.3003], ["Si", 0.0, 0.0, 0.2574], ["Si", 0.25, 0.25, 0.2574], ["Si", 0.0, 0.5, 0.2574], ["Si", 0.25, 0.75, 0.2574], ["Si", 0.5, 0.0, 0.2574], ["Si", 0.75, 0.25, 0.2574], ["Si", 0.5, 0.5, 0.2574], ["Si", 0.75, 0.75, 0.2574], ["Si", 0.125, 0.375, 0.2145], ["Si", 0.375, 0.125, 0.2145], ["Si", 0.125, 0.875, 0.2145], ["Si", 0.375, 0.625, 0.2145], ["Si", 0.625, 0.375, 0.2145], ["Si", 0.875, 0.125, 0.2145], ["Si", 0.625, 0.875, 0.2145], ["Si", 0.875, 0.625, 0.2145], ["Si", 0.0, 0.25, 0.1716], ["Si", 0.25, 0.0, 0.1716], ["Si", 0.0, 0.75, 0.1716], ["Si", 0.25, 0.5, 0.1716], ["Si", 0.5, 0.25, 0.1716], ["Si", 0.75, 0.0, 0.1716], ["Si", 0.5, 0.75, 0.1716], ["Si", 0.75, 0.5, 0.1716], ["Si", 0.125, 0.125, 0.1287], ["Si", 0.375, 0.375, 0.1287], ["Si", 0.125, 0.625, 0.1287], ["Si", 0.375, 0.875, 0.1287], ["Si", 0.625, 0.125, 0.1287], ["Si", 0.875, 0.375, 0.1287], ["Si", 0.625, 0.625, 0.1287], ["Si", 0.875, 0.875, 0.1287], ["Si", 0.9989, 0.0021, 0.0854], ["Si", 0.254, 0.2486, 0.0839], ["Si", 0.0039, 0.5028, 0.0874], ["Si", 0.2471, 0.7539, 0.0858], ["Si", 0.4991, 0.0013, 0.0827], ["Si", 0.7523, 0.2445, 0.0854], ["Si", 0.4926, 0.507, 0.0858], ["Si", 0.7445, 0.7514, 0.0869], ["Si", 0.1322, 0.384, 0.0437], ["Si", 0.3803, 0.1337, 0.0356], ["Si", 0.1272, 0.8859, 0.0418], ["Si", 0.375, 0.6396, 0.0415], ["Si", 0.6248, 0.3805, 0.0468], ["Si", 0.8767, 0.1178, 0.0397], ["Si", 0.6127, 0.8562, 0.0411], ["Si", 0.88, 0.6356, 0.047], ["Si", 0.9872, 0.2749, 0.0057], ["Si", 0.2728, 0.9782, 0.996], ["Si", 0.0161, 0.7433, 0.0021], ["Si", 0.2238, 0.5404, 0.0006], ["Si", 0.4922, 0.2966, 0.9973], ["Si", 0.738, 0.9847, 0.0038], ["Si", 0.4794, 0.7674, 0.9858], ["Si", 0.7804, 0.4817, 0.0112], ["Si", 0.8189, 0.4878, 0.9238], ["O", 0.7506, 0.723, 0.8288], ["O", 0.4094, 0.4119, 0.9785], ["O", 0.1639, 0.1008, 0.5372], ["O", 0.7369, 0.4981, 0.6094], ["Si", 0.2052, 0.7044, 0.5314], ["O", 0.1562, 0.2471, 0.8107], ["O", 0.8023, 0.5995, 0.8912], ["Si", 0.9855, 0.7615, 0.5894], ["O", 0.9704, 0.4633, 0.9205], ["Si", 0.6594, 0.6478, 0.7111], ["O", 0.4887, 0.0643, 0.9159], ["Si", 0.4114, 0.5179, 0.9415], ["O", 0.5426, 0.4561, 0.8141], ["O", 0.935, 0.0214, 0.535], ["O", 0.9372, 0.2384, 0.8906], ["O", 0.1005, 0.2892, 0.6775], ["O", 0.8915, 0.9266, 0.8888], ["O", 0.5977, 0.3452, 0.5725], ["O", 0.5998, 0.1377, 0.5338], ["Si", 0.6143, 0.6315, 0.4969], ["Si", 0.0345, 0.3239, 0.9154], ["Ca", 0.4973, 0.497, 0.6356], ["Si", 0.6001, 0.1329, 0.9387], ["O", 0.5175, 0.7387, 0.6013], ["O", 0.2006, 0.5584, 0.537], ["O", 0.9906, 0.0398, 0.9612], ["O", 0.5488, 0.5384, 0.465], ["O", 0.6764, 0.5506, 0.5334], ["O", 0.5899, 0.5309, 0.7338], ["O", 0.4896, 0.6345, 0.9573], ["O", 0.3421, 0.8955, 0.8913], ["O", 0.6971, 0.0574, 0.6724], ["O", 0.1293, 0.0365, 0.6751], ["O", 0.0223, 0.6708, 0.76], ["Si", 0.8244, 0.9494, 0.5564], ["O", 0.2314, 0.0279, 0.9495], ["O", 0.1867, 0.7308, 0.8208], ["Si", 0.2333, 0.2567, 0.8538], ["O", 0.6337, 0.0757, 0.9838], ["O", 0.387, 0.2068, 0.5539], ["O", 0.1081, 0.7938, 0.6963], ["O", 0.4574, 0.3265, 0.7511], ["O", 0.0583, 0.8593, 0.6193], ["O", 0.4036, 0.3576, 0.6708], ["O", 0.9895, 0.2341, 0.501], ["Si", 0.9938, 0.956, 0.8513], ["O", 0.3538, 0.8549, 0.9853], ["O", 0.4985, 0.9313, 0.6546], ["O", 0.5132, 0.7204, 0.5178], ["O", 0.058, 0.029, 0.4652], ["Si", 0.1409, 0.1645, 0.7026], ["O", 0.9096, 0.9393, 0.6756], ["O", 0.2535, 0.1234, 0.8739], ["O", 0.5071, 0.9749, 0.4756], ["O", 0.1112, 0.6109, 0.4411], ["O", 0.5786, 0.8959, 0.8636], ["Si", 0.7985, 0.3385, 0.8003], ["O", 0.7506, 0.245, 0.8368], ["O", 0.8767, 0.873, 0.4435], ["O", 0.446, 0.4933, 0.8925], ["O", 0.9864, 0.0839, 0.8259], ["Si", 0.575, 0.9966, 0.5206], ["O", 0.3761, 0.4797, 0.5847], ["O", 0.9372, 0.6471, 0.6181], ["O", 0.537, 0.148, 0.6159], ["O", 0.1035, 0.6279, 0.9875], ["O", 0.8724, 0.3707, 0.9946], ["Si", 0.4051, 0.2616, 0.7076], ["Si", 0.7127, 0.4374, 0.563], ["Ca", 0.6051, 0.8318, 0.795], ["O", 0.1905, 0.334, 0.5524], ["Ca", 0.7136, 0.7904, 0.8998], ["O", 0.7134, 0.8317, 0.6424], ["O", 0.721, 0.1322, 0.909], ["O", 0.5551, 0.2679, 0.9511], ["Si", 0.1249, 0.6638, 0.7218], ["O", 0.386, 0.3814, 0.4394], ["O", 0.1082, 0.54, 0.6945], ["Si", 0.846, 0.5483, 0.6408], ["Si", 0.0376, 0.096, 0.5102], ["O", 0.9869, 0.7881, 0.9511], ["O", 0.7764, 0.2982, 0.4676], ["O", 0.4267, 0.7505, 0.7969], ["O", 0.0587, 0.1338, 0.7447], ["O", 0.9521, 0.4588, 0.4736], ["O", 0.7734, 0.5938, 0.6823], ["O", 0.6318, 0.1327, 0.4373], ["O", 0.9811, 0.6342, 0.842], ["Si", 0.4864, 0.9203, 0.9012], ["Si", 0.5682, 0.4151, 0.7646], ["O", 0.2382, 0.7542, 0.4838], ["O", 0.8012, 0.0185, 0.6012], ["Si", 0.5528, 0.0724, 0.6597], ["Si", 0.5271, 0.2124, 0.5702], ["Si", 0.4198, 0.455, 0.843], ["O", 0.932, 0.4331, 0.6525], ["O", 0.3177, 0.542, 0.8214], ["Si", 0.4538, 0.7881, 0.5582], ["O", 0.2625, 0.5453, 0.9466], ["O", 0.0649, 0.2711, 0.9608], ["Si", 0.3074, 0.6732, 0.7948], ["Si", 0.237, 0.9982, 0.8998], ["O", 0.1157, 0.9325, 0.8799], ["O", 0.7105, 0.9367, 0.524], ["Si", 0.8898, 0.3417, 0.4968], ["O", 0.8602, 0.8109, 0.5683], ["O", 0.7541, 0.5459, 0.9646], ["O", 0.3088, 0.7669, 0.5613], ["O", 0.747, 0.3699, 0.9075], ["Si", 0.8299, 0.6083, 0.84], ["O", 0.6974, 0.339, 0.7638], ["O", 0.6928, 0.7607, 0.7387], ["O", 0.2766, 0.1926, 0.7196], ["O", 0.9835, 0.8572, 0.8138], ["O", 0.4849, 0.9333, 0.555], ["Si", 0.0546, 0.9077, 0.6678], ["Si", 0.7862, 0.9618, 0.6486], ["O", 0.5414, 0.8412, 0.9413], ["Si", 0.7892, 0.2427, 0.8854], ["O", 0.3648, 0.3172, 0.8457], ["Si", 0.0798, 0.4294, 0.6602], ["Si", 0.0334, 0.1858, 0.7912], ["O", 0.1507, 0.4666, 0.6176], ["Si", 0.0449, 0.7244, 0.8064], ["O", 0.2555, 0.6541, 0.7465], ["O", 0.9307, 0.2911, 0.7855], ["O", 0.7163, 0.7101, 0.4716], ["O", 0.8335, 0.3736, 0.5431], ["Si", 0.9259, 0.9293, 0.9411], ["Si", 0.2553, 0.2185, 0.5311], ["Ca", 0.1044, 0.6415, 0.9086], ["O", 0.8142, 0.4762, 0.8188], ["O", 0.1561, 0.3436, 0.8871], ["O", 0.4929, 0.1423, 0.6985], ["O", 0.7886, 0.9045, 0.962], ["O", 0.5502, 0.6857, 0.6759], ["O", 0.0721, 0.7451, 0.5487], ["Si", 0.5678, 0.8026, 0.6443], ["O", 0.2621, 0.2264, 0.4798], ["Si", 0.2365, 0.4608, 0.5747]]}, "definitions": "The barrier for holes is the channel's valence edge less the insulator's, and that for electrons is the insulator's conduction edge less the channel's. By our own rule, the glass's valence edge passes over one filled level for every 20 anions, which in oxides usually puts it 0.2 to 0.7 eV under the highest, and with nitrogen can put it further. Its conduction edge passes over up to as many empty levels that are spread over fewer than ten atoms.", "run_times": ["r²SCAN and HSE06 on the channel's crystal in our DFT code (8 atoms): 26 s on 16 vCPUs (Intel Xeon).", "melt, quench and vibrations of the glass with PET-MAD, 6 runs (116 atoms): 1,632 to 4,626 s each on 4 vCPUs (AMD EPYC, Intel Xeon).", "r²SCAN relaxation of the glass in our DFT code, 6 runs (116 atoms): 121 to 606 s each on 16 vCPUs (AMD EPYC, Intel Xeon).", "levels of the glass in our DFT code, once with HSE06 and twice with dielectric-dependent PBE0, 6 runs (116 atoms): 192 to 542 s each on 16 vCPUs (AMD EPYC, Intel Xeon).", "melt and quench of the insulator on the channel with PET-MAD, 10 runs (229 atoms): 772 to 1,442 s each on 16 vCPUs (AMD EPYC, Intel Xeon).", "r²SCAN relaxation of the stack in our DFT code, 10 runs (229 atoms): 102 to 323 s each on 16 vCPUs (AMD EPYC, Intel Xeon)."]}